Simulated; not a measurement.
{"formula": "TiNi4Cu", "space_group": "F-43m", "property": "Bader charges", "method": {"name": "r²SCAN, with Bader's analysis of the density", "program": "our DFT code", "known_error": "In our tests on over 100 crystals, our DFT code's and VASP's mean charges of an element differed by 0.01 e in the median, and by about 0.3 e at most, in perchlorates, where our DFT code's match a calculation with all the electrons."}, "notes": ["A Bader charge is not an oxidation state: in a salt it's usually smaller, and in an alloy it also counts how the atoms share the space.", "Our own script averages the atoms' charges, and gives any maximum of the density on a bond between two like atoms of a non-metal or metalloid to those atoms.", "Electrons between the atoms, as in an electride, count as an atom's unless the density has a maximum there."], "structure": {"cell": {"a": 6.53}, "sites": [["Ti", "4a", 0, 0, 0], ["Ni", "16e", 0.6244, 0.6244, 0.6244], ["Cu", "4c", 0.25, 0.25, 0.25]], "relaxed_in": "r²SCAN", "starting_structure": "a calculated one from the Alexandria database"}, "values": {"mean_charges_e": {"Ti": 1.54, "Ni": -0.37, "Cu": -0.06}, "mean_basin_volumes_Å3": {"Ti": 9.7, "Ni": 11.8, "Cu": 12.6}}, "ground_state": {"method": "r²SCAN", "program": "our DFT code", "energy_above_hull_meV_per_atom": 79, "magnetic_order": "none"}, "run_times": {"this_property": ["Our DFT code, r²SCAN single point with Bader charges (6 atoms, 11×11×11 k-mesh): 21 s on 4 vCPUs (Intel Xeon)."]}}